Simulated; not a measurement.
{"material": "amorphous SiO₂/largely crystalline HfO₂ with an oxide layer of 75% Ta and 25% Nb", "family": "dipole layers between amorphous silica and largely crystalline hafnia", "design": {"dopant": "Ta", "codopant": "Nb", "share": 25}, "added_cations_1e14_per_cm2": {"Nb": 1.81, "Ta": 5.44}, "method": "Learned potentials made this structure. NEP89 quenched the two films, and PET-MAD relaxed them, and then, with every mass set to 25 u, melted the middle of the stack at 5000 K, held it at 3200 K for 4.5 ps, cooled it to 1400 K in 9 ps and then to 100 K, and relaxed it. r²SCAN at 500 eV (PAW, Γ point, dipole correction) then relaxed it for up to 12 steps, towards 0.12 eV/Å. Atoms tagged 0 stayed where the potentials put them, and those tagged 2 moved as one body. The undoped stacks' and crystalline oxides' values were calculated beforehand in the DFT code, with the same PAW files. A threshold shift is the vacuum step of a blank, which is the same stack with a layer of HfO₂, less this stack's.", "check_against_measurements": "This method missed its check: for six elements, differences between mean shifts were 0.32 V off, where 0.25 was allowed and predicting no change gives 0.44. That supports a large change's direction, and not its size. The other quantities are unchecked. No measured shift was compared for Nb.", "limits": "There is no silicon channel, gate metal or fixed charge, and the layer was put at the interface by hand. The potentials have no explicit long-range electrostatics. PET-MAD's energies favour large dipoles more than r²SCAN's do, so it probably exaggerates differences between layers. The slab's free faces can set its gap. The melt's height is fixed by an assumed volume for each oxide, which the added thickness mostly repeats.", "note": "This is one small glass. Its step scatters from glass to glass by 0.6 to 1.2 V, depending on the layer, so only the mean of many is a prediction. A state's shares are as the DFT code divides it among the atoms, and another division would give other shares.", "zero_of_the_shifts": "The blank only adds HfO₂ to HfO₂, which should shift nothing, yet its vacuum step lies 0.26 ± 0.05 V from that of the stack with no layer, for an unknown cause. So the zero of these shifts is unsure by about that much, and those from the blank were mostly more negative than the measured ones. This layer's mean shift is negative from the blank and positive from the stack with no layer, so the calculation doesn't show which way it moves a threshold.", "threshold_shift_of_all_cells_V": {"mean": -0.196, "standard_error": 0.076, "cells": 127, "mean_from_the_stack_with_no_layer": 0.067}, "r2SCAN": {"vacuum_step_hafnia_less_silica_eV": -1.192, "slab_gap_eV": 3.634, "highest_filled_state_shares": {"Si": 0.0, "O": 0.95, "Hf": 0.05, "Nb": 0.0, "Ta": 0.0}, "lowest_empty_state_shares": {"Si": 0.02, "O": 0.32, "Hf": 0.05, "Nb": 0.59, "Ta": 0.03}, "threshold_shift_V": -0.83, "largest_force_left_eV_per_angstrom": 0.105, "dopants": {"Nb": {"effective_coordination_number": 4.38, "oxygen_bond_angstrom": 1.899, "share_of_its_oxygens_on_Si": 0.33, "share_of_its_oxygens_on_Hf": 0.44}, "Ta": {"effective_coordination_number": 4.87, "oxygen_bond_angstrom": 1.927, "share_of_its_oxygens_on_Si": 0.19, "share_of_its_oxygens_on_Hf": 0.58}}, "Si_O_Si_bridges": 44, "oxygens_on_one_Si": 8, "O_O_bonds": 0}, "structure_from_the_learned_potentials": {"cell_angstrom": [10.5, 10.5, 30.0], "elements": "Si O Si O Si O Si Si O O O Si O Si O O O Si O O O O Si O Si O O O O Si O O O O O O Si Si Si Si Si O O O O O Si O O O O O O O O O Si O O O Si Si O O O Si O Si O O Si Si O O Hf Hf O O Hf O Hf O O O O Hf Hf O Hf O Hf O O Hf O O O O O Hf O Hf O O O O Hf O O O O Hf O O Hf O O Hf Hf O O Hf O Hf Hf O Hf O O O Hf O O O Hf O O O O O O Hf Hf O Nb Ta O O O O Ta O Ta O O Ta Nb O O O O O O Ta O O O O O O O Ta", "tags": "0101000011111101111111011001100100101110100001111000001000010100110100101212211221211221122211122111212111112212111122111222121212212212221212221111111111111111111111111111", "positions_angstrom": [[3.743, 9.258, 7.364], [4.672, 4.914, 10.241], [0.996, 9.025, 6.522], [3.968, 2.565, 11.215], [5.669, 6.847, 7.53], [3.729, 0.395, 7.577], [1.188, 6.043, 6.203], [9.689, 3.949, 5.971], [6.81, 9.577, 11.899], [3.655, 6.936, 11.88], [6.453, 2.808, 11.585], [8.707, 1.225, 9.432], [1.481, 7.405, 10.219], [1.328, 4.144, 10.858], [6.398, 7.084, 8.955], [6.678, 8.118, 16.768], [1.678, 5.415, 11.858], [7.825, 3.604, 11.226], [0.026, 4.605, 10.066], [8.837, 10.418, 10.398], [4.832, 4.545, 12.776], [1.001, 2.808, 11.665], [3.985, 4.706, 6.324], [9.841, 1.742, 13.556], [5.046, 2.954, 12.362], [5.349, 4.508, 5.398], [6.988, 3.467, 7.232], [8.7, 2.595, 10.302], [4.821, 1.991, 13.622], [10.188, 5.199, 8.637], [9.614, 4.097, 7.599], [3.766, 9.746, 12.108], [8.946, 6.193, 8.921], [3.477, 3.138, 6.562], [0.01, 6.52, 13.905], [4.702, 2.614, 8.644], [4.824, 5.717, 11.648], [8.344, 9.247, 11.429], [3.985, 3.46, 9.854], [4.295, 1.884, 7.26], [8.698, 2.842, 13.984], [2.595, 9.152, 6.214], [4.532, 5.652, 7.574], [8.241, 4.316, 5.266], [0.747, 9.041, 8.133], [2.417, 3.843, 9.671], [2.007, 6.995, 11.696], [8.271, 7.789, 10.724], [1.608, 8.363, 12.604], [8.18, 1.117, 6.228], [0.695, 7.567, 5.856], [9.844, 1.242, 8.237], [0.072, 10.287, 6.034], [0.232, 5.026, 5.385], [1.659, 9.976, 10.523], [2.716, 5.594, 5.799], [6.854, 4.629, 6.08], [5.634, 1.477, 6.447], [7.288, 1.22, 8.638], [7.343, 2.134, 14.542], [9.772, 1.103, 6.586], [0.871, 2.172, 13.158], [5.046, 8.304, 7.027], [3.22, 8.6, 8.757], [7.485, 5.061, 10.586], [7.694, 6.536, 9.86], [6.85, 6.189, 6.59], [1.732, 8.792, 9.398], [0.929, 5.877, 7.814], [10.278, 2.436, 5.787], [2.164, 9.936, 12.085], [7.044, 1.832, 7.142], [4.264, 1.287, 21.098], [3.09, 3.059, 22.721], [3.27, 10.04, 20.512], [1.841, 6.551, 24.308], [5.944, 4.806, 24.732], [6.747, 3.038, 18.734], [0.148, 8.586, 19.152], [0.694, 4.802, 24.734], [1.842, 3.053, 24.308], [1.827, 1.114, 20.626], [8.339, 3.053, 22.722], [9.817, 1.594, 21.122], [1.737, 4.49, 20.983], [9.753, 8.301, 23.204], [7.091, 3.054, 24.308], [8.518, 3.799, 12.667], [2.974, 2.971, 20.596], [0.697, 8.302, 24.728], [4.504, 8.305, 23.203], [5.618, 10.055, 22.918], [4.384, 4.899, 21.116], [7.529, 1.212, 18.502], [1.372, 8.084, 17.589], [0.696, 1.304, 24.731], [8.338, 6.556, 22.721], [8.946, 8.163, 15.439], [1.515, 2.767, 18.877], [2.306, 9.934, 16.807], [3.137, 4.807, 24.68], [5.437, 6.513, 20.484], [0.367, 6.55, 22.918], [7.113, 5.359, 16.811], [1.668, 8.726, 20.439], [5.3, 6.301, 18.58], [7.759, 9.72, 20.704], [9.431, 8.472, 21.058], [0.369, 3.054, 22.917], [3.088, 10.053, 22.72], [1.073, 9.374, 15.207], [9.754, 4.802, 23.205], [9.3, 3.853, 15.07], [7.121, 5.156, 20.331], [5.446, 9.503, 17.31], [3.786, 8.255, 16.652], [8.388, 1.307, 24.679], [1.84, 10.052, 24.305], [5.602, 4.484, 17.818], [2.414, 1.505, 16.576], [3.724, 4.934, 16.877], [9.754, 1.304, 23.204], [5.946, 1.304, 24.733], [7.09, 6.554, 24.307], [8.114, 3.252, 20.569], [3.138, 8.304, 24.678], [1.976, 6.374, 20.77], [3.138, 1.305, 24.673], [4.319, 8.231, 21.041], [8.385, 4.805, 24.676], [4.504, 4.805, 23.204], [9.458, 4.687, 21.117], [8.389, 8.304, 24.68], [8.338, 10.055, 22.722], [8.699, 6.508, 20.549], [5.617, 3.054, 22.919], [3.088, 6.554, 22.721], [5.946, 8.306, 24.73], [6.472, 9.985, 19.037], [0.365, 10.053, 22.918], [3.968, 3.31, 18.835], [4.506, 1.304, 23.202], [7.092, 10.054, 24.309], [5.617, 6.556, 22.916], [5.616, 1.574, 15.327], [8.155, 6.921, 16.841], [1.892, 6.283, 15.571], [8.735, 7.415, 18.575], [2.735, 6.318, 18.989], [0.91, 10.478, 18.282], [5.279, 8.567, 12.401], [9.778, 5.95, 16.424], [0.378, 4.963, 15.225], [5.009, 2.897, 16.397], [4.468, 0.121, 15.823], [0.241, 1.382, 19.488], [10.306, 8.35, 14.218], [9.156, 10.301, 19.224], [7.341, 1.297, 20.584], [9.362, 9.144, 12.711], [3.684, 10.014, 18.502], [5.413, 8.478, 14.111], [0.19, 6.641, 19.905], [2.823, 6.716, 17.116], [1.273, 3.406, 14.146], [1.646, 0.695, 12.962], [6.75, 0.627, 16.731], [1.199, 4.13, 16.753], [9.216, 2.478, 18.861], [5.996, 6.815, 11.786], [7.002, 7.828, 20.731], [2.674, 3.165, 17.341]]}, "structure_after_r2SCAN": {"cell_angstrom": [10.5, 10.5, 30.0], "elements": "Si O Si O Si O Si Si O O O Si O Si O O O Si O O O O Si O Si O O O O Si O O O O O O Si Si Si Si Si O O O O O Si O O O O O O O O O Si O O O Si Si O O O Si O Si O O Si Si O O Hf Hf O O Hf O Hf O O O O Hf Hf O Hf O Hf O O Hf O O O O O Hf O Hf O O O O Hf O O O O Hf O O Hf O O Hf Hf O O Hf O Hf Hf O Hf O O O Hf O O O Hf O O O O O O Hf Hf O Nb Ta O O O O Ta O Ta O O Ta Nb O O O O O O Ta O O O O O O O Ta", "tags": "0101000011111101111111011001100100101110100001111000001000010100110100101212211221211221122211122111212111112212111122111222121212212212221212221111111111111111111111111111", "positions_angstrom": [[3.743, 9.258, 7.364], [4.692, 4.867, 10.221], [0.996, 9.025, 6.522], [3.968, 2.54, 11.217], [5.669, 6.847, 7.53], [3.729, 0.395, 7.577], [1.188, 6.043, 6.203], [9.689, 3.949, 5.971], [6.9, 9.528, 11.967], [3.719, 6.857, 11.835], [6.473, 2.747, 11.504], [8.711, 1.192, 9.43], [1.518, 7.332, 10.184], [1.35, 4.07, 10.8], [6.398, 7.084, 8.955], [6.849, 7.84, 16.628], [1.766, 5.316, 11.799], [7.85, 3.557, 11.201], [0.041, 4.587, 10.055], [8.849, 10.375, 10.38], [4.916, 4.482, 12.756], [1.042, 2.708, 11.564], [3.985, 4.706, 6.324], [9.924, 1.637, 13.419], [5.095, 2.888, 12.332], [5.349, 4.508, 5.398], [6.988, 3.467, 7.232], [8.748, 2.558, 10.293], [4.932, 1.89, 13.572], [10.188, 5.199, 8.637], [9.614, 4.097, 7.599], [3.838, 9.653, 12.022], [8.946, 6.193, 8.921], [3.477, 3.138, 6.562], [0.194, 6.368, 13.839], [4.702, 2.614, 8.644], [4.886, 5.65, 11.627], [8.414, 9.199, 11.435], [3.988, 3.428, 9.854], [4.295, 1.884, 7.26], [8.807, 2.731, 13.914], [2.595, 9.152, 6.214], [4.532, 5.652, 7.574], [8.241, 4.316, 5.266], [0.747, 9.041, 8.133], [2.431, 3.792, 9.605], [2.075, 6.9, 11.646], [8.296, 7.752, 10.722], [1.699, 8.267, 12.555], [8.18, 1.117, 6.228], [0.695, 7.567, 5.856], [9.844, 1.242, 8.237], [0.072, 10.287, 6.034], [0.232, 5.026, 5.385], [1.662, 9.914, 10.512], [2.716, 5.594, 5.799], [6.854, 4.629, 6.08], [5.634, 1.477, 6.447], [7.288, 1.22, 8.638], [7.487, 1.971, 14.473], [9.772, 1.103, 6.586], [0.959, 2.054, 13.052], [5.046, 8.304, 7.027], [3.22, 8.6, 8.757], [7.51, 5.014, 10.561], [7.689, 6.512, 9.867], [6.85, 6.189, 6.59], [1.73, 8.741, 9.387], [0.929, 5.877, 7.814], [10.278, 2.436, 5.787], [2.236, 9.833, 12.042], [7.044, 1.832, 7.142], [4.47, 0.991, 20.969], [3.301, 2.757, 22.594], [3.472, 9.747, 20.395], [2.053, 6.249, 24.18], [6.156, 4.504, 24.604], [6.953, 2.755, 18.621], [0.361, 8.292, 19.021], [0.906, 4.5, 24.607], [2.053, 2.752, 24.18], [2.039, 0.816, 20.48], [8.551, 2.751, 22.595], [10.03, 1.266, 21.0], [1.95, 4.199, 20.883], [9.964, 7.999, 23.076], [7.303, 2.752, 24.181], [8.53, 3.733, 12.649], [3.175, 2.679, 20.476], [0.908, 8.0, 24.601], [4.715, 8.004, 23.076], [5.83, 9.753, 22.791], [4.61, 4.605, 20.989], [7.734, 0.936, 18.373], [1.609, 7.805, 17.474], [0.908, 1.002, 24.603], [8.55, 6.255, 22.594], [9.112, 7.954, 15.372], [1.702, 2.494, 18.772], [2.523, 9.687, 16.698], [3.349, 4.505, 24.552], [5.643, 6.235, 20.362], [0.579, 6.248, 22.791], [7.331, 5.082, 16.712], [1.868, 8.434, 20.309], [5.49, 6.041, 18.453], [7.98, 9.432, 20.576], [9.645, 8.181, 20.929], [0.581, 2.752, 22.79], [3.299, 9.751, 22.593], [1.228, 9.159, 15.131], [9.966, 4.5, 23.077], [9.478, 3.699, 14.996], [7.322, 4.882, 20.178], [5.648, 9.247, 17.182], [4.012, 7.991, 16.533], [8.6, 1.005, 24.552], [2.052, 9.75, 24.178], [5.806, 4.213, 17.714], [2.59, 1.269, 16.472], [3.941, 4.665, 16.76], [9.966, 1.002, 23.077], [6.157, 1.002, 24.606], [7.301, 6.253, 24.179], [8.308, 2.969, 20.437], [3.35, 8.002, 24.551], [2.164, 6.078, 20.654], [3.349, 1.004, 24.546], [4.52, 7.943, 20.915], [8.597, 4.503, 24.549], [4.715, 4.503, 23.077], [9.653, 4.387, 20.989], [8.6, 8.002, 24.552], [8.549, 9.753, 22.595], [8.908, 6.219, 20.428], [5.829, 2.752, 22.792], [3.3, 6.252, 22.594], [6.158, 8.005, 24.603], [6.705, 9.695, 18.894], [0.577, 9.751, 22.791], [4.16, 3.049, 18.721], [4.717, 1.002, 23.075], [7.303, 9.752, 24.182], [5.829, 6.254, 22.789], [5.777, 1.33, 15.216], [8.334, 6.668, 16.745], [2.142, 6.044, 15.448], [8.905, 7.163, 18.472], [2.948, 6.03, 18.888], [1.122, 10.191, 18.151], [5.352, 8.486, 12.354], [10.006, 5.775, 16.352], [0.587, 4.788, 15.148], [5.209, 2.63, 16.32], [4.615, -0.114, 15.724], [0.436, 1.082, 19.365], [10.444, 8.19, 14.14], [9.381, 10.021, 19.098], [7.554, 1.008, 20.448], [9.484, 9.049, 12.662], [3.899, 9.742, 18.386], [5.422, 8.325, 14.059], [0.39, 6.348, 19.771], [3.059, 6.456, 17.016], [1.428, 3.255, 14.04], [1.75, 0.596, 12.917], [6.932, 0.364, 16.596], [1.395, 3.936, 16.675], [9.423, 2.196, 18.742], [6.067, 6.747, 11.722], [7.21, 7.546, 20.627], [2.852, 2.924, 17.243]]}, "run_times": ["melt and quench of 2 cells with the learned potential PET-MAD, 64 runs (172 atoms): 3,466 to 6,627 s each on 4 vCPUs (AMD EPYC, Intel Xeon).", "r²SCAN relaxation, 128 runs (172 atoms): 137 to 808 s each on 16 vCPUs (AMD EPYC, Intel Xeon).", "HSE06 single point, 4 runs (172 atoms): 474 to 618 s each on 16 vCPUs (AMD EPYC)."]}